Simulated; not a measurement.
{"formula": "C10H16N2S2", "space_group": "C2/c", "property": "orbital make-up of the electronic states", "method": {"name": "r²SCAN+rVV10, with Löwdin's projections of the states", "program": "our DFT code", "known_error": "In our tests on 61 crystals, our DFT code and VASP agreed within 0.05 eV on a centre and 1 point on a share nine times in ten, but another choice of orbitals often changes a share by 10 to 60% of itself, and typically moves a centre by 0.1 eV, or by 0.3 for an early metal's d and 0.7 for a metal's p."}, "notes": ["Our DFT code projects the states on free atoms' orbitals, made orthogonal by Löwdin's method, and our own script averages over energy, so counts and shares are approximate.", "A shell's centre is the mean energy of the middle 80% of its filled states, over all its element's atoms, and its marks are the means around their 10% and 90% points. Its count includes its share of the bonds, so a formally empty shell has one too.", "What a shell has below the lowest energy that is counted, as in the 2s bands of N, O and F, is left out, so its count can be short.", "Energies are from the valence-band top, and states are counted down to −12 eV. A shell may have gaps between its marks, so its centre is a mean and needn't be a level. Weight in a distant band can pull a mark far out, and the centre too.", "The shares of the highest filled and the lowest empty state are means over any states that are degenerate with them. Those within 0.3 eV can differ, since a flatter band nearby can outweigh that state.", "The rest of the states lies in shells that aren't named, such as most elements' outer s, or in no orbital, as between the atoms.", "The remaining notes are on the crystal's structure and ground state.", "In a crystal of molecules, the gap in r²SCAN+rVV10 was typically 35 to 45% narrower than by G₀W₀ in our tests."], "structure": {"cell": {"a": 20.591, "b": 5.539, "c": 10.918, "beta": 122.15}, "sites": [["C", "8f", 0.0394, 0.2338, 0.3207], ["C", "8f", 0.0549, 0.4548, 0.4182], ["C", "8f", 0.1036, 0.2328, 0.2918], ["C", "8f", 0.1326, 0.4465, 0.9547], ["C", "8f", 0.2215, 0.4678, 0.3703], ["H", "8f", 0.0105, 0.4076, 0.863], ["H", "8f", 0.0433, 0.0668, 0.3782], ["H", "8f", 0.0559, 0.4029, 0.5154], ["H", "8f", 0.1309, 0.2556, 0.9284], ["H", "8f", 0.1781, 0.471, 0.0684], ["H", "8f", 0.2156, 0.3583, 0.8179], ["H", "8f", 0.2331, 0.326, 0.3154], ["H", "8f", 0.2314, 0.0185, 0.5167], ["N", "8f", 0.1516, 0.4124, 0.365], ["S", "8f", 0.1123, 0.0319, 0.1872]], "relaxed_in": "r²SCAN+rVV10", "starting_structure": "a measured one from the Crystallography Open Database"}, "values": {"filled_shells": {"C 2p": {"electrons_per_atom": 2.8, "centre_eV": -5.42, "lower_mark_eV": -8.8, "upper_mark_eV": -3.0}, "H 1s": {"electrons_per_atom": 0.7, "centre_eV": -5.5, "lower_mark_eV": -9.0, "upper_mark_eV": -2.6}, "N 2p": {"electrons_per_atom": 3.0, "centre_eV": -5.49, "lower_mark_eV": -9.4, "upper_mark_eV": -0.6}, "S 3p": {"electrons_per_atom": 4.4, "centre_eV": -1.27, "lower_mark_eV": -4.9, "upper_mark_eV": -0.1}}, "shares_within_0.3_eV_of_the_valence_band_top_percent": {"S 3p": 87, "C 2p": 6, "N 2p": 3, "H 1s": 1, "the rest": 3}, "shares_within_0.3_eV_of_the_conduction_band_bottom_percent": {"C 2p": 47, "N 2p": 20, "S 3p": 17, "H 1s": 9, "the rest": 7}, "shares_of_the_highest_filled_state_percent": {"S 3p": 82, "N 2p": 7, "C 2p": 7, "H 1s": 2, "the rest": 3}, "shares_of_the_lowest_empty_state_percent": {"C 2p": 47, "N 2p": 19, "S 3p": 16, "H 1s": 12, "the rest": 6}}, "ground_state": {"method": "r²SCAN+rVV10", "program": "our DFT code", "energy_above_hull_meV_per_atom": 121, "magnetic_order": "none"}, "notes_on_the_results": {"notes": ["The remaining notes are on the crystal's structure and ground state.", "Its volume ends 6% smaller than in the measured structure from which it began. The calculation leaves out thermal and zero-point expansion."]}, "run_times": {"this_property": ["Our DFT code, r²SCAN+rVV10 single point with density of states (60 atoms, 5×5×5 k-mesh, 11×11×11 k-mesh for the density of states): 3.1 min on 16 vCPUs (AMD EPYC)."]}}